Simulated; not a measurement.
{"formula": "NiFeSnO4", "space_group": "Imma", "property": "altermagnetism and spin splitting", "method": {"name": "r²SCAN+U (U = 2.4 eV on Ni and 2.5 eV on Fe)", "program": "dft", "known_error": "Its classing of a given order agreed with a second analysis for all 137 antiferromagnets in our tests, so it is as sure as the calculated order and structure."}, "notes": ["The values leave out spin–orbit coupling.", "The remaining notes are on the crystal's structure and ground state.", "In our tests on oxides, the gap in r²SCAN with a U missed measured ones by 0.5 eV on average, and was about as often too wide as too narrow.", "r²SCAN+U can choose the wrong magnetic order, or give one to a crystal that really has none."], "caution": "The crystal's structure or ground state is in some doubt; see the notes after the results.", "values": {"is_altermagnet": false, "largest_spin_moment_within_a_sphere_μB": 3.33, "best_other_order_less_best_altermagnet_meV_per_magnetic_atom": -13}, "structure": {"cell": {"a": 6.05, "b": 6.284, "c": 8.577}, "sites": [["Ni", "4c", 0.25, 0.25, 0.25], ["Fe", "4e", 0, 0.25, 0.6476], ["Sn", "4a", 0, 0, 0], ["O", "8h", 0, 0.0232, 0.2378], ["O", "8i", 0.229, 0.25, 0.0049]], "relaxed_in": "r²SCAN+U (U = 2.4 eV on Ni and 2.5 eV on Fe)", "starting_structure": "a calculated one from the Alexandria database"}, "ground_state": {"method": "r²SCAN+U", "program": "dft", "energy_above_hull_meV_per_atom": 34, "magnetic_order": "antiferromagnetic"}, "notes_on_the_results": {"notes": ["In the calculated order, spins are parallel out to 3.50 Å, and opposed in all of the Fe–Ni pairs at 3.60 Å and in none at 3.73 Å. The real crystal's pattern can be another.", "It isn't an altermagnet, since a translation takes one spin's atoms to the other's, which makes the two spins' bands the same at every k-point. Of the orders that were searched, the best altermagnet lies 13 meV per Ni or Fe atom higher. That compares the best order of each sort on the structure and k-points of the search's rougher runs, and so leaves out what each gains by relaxing.", "The remaining notes are on the crystal's structure and ground state.", "The lowest calculated mixture of competing phases rests on the fitted energy of Ni, with which that metal's compounds are usually off by 0.1 eV for each of its atoms, and seldom by over 0.3. Alloys and other metal-rich compounds of Ni are left out in r²SCAN+U, and one of them might lower the mixture."]}}